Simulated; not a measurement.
{"step": "SiI2* → SiI* + I*", "face": "C49-TiSi₂(021)", "about": "Part of a network of reactions for the thermal atomic layer deposition of TiSi2 on itself. The slab was cut from the crystal at rev-vdW-DF2's lattice (a = 3.537, b = 13.585, c = 3.572 Å), and is 8.6 Å thick, with its lowest 56% of atoms held and Si outermost. In rev-vdW-DF2 it had the lowest surface energy, by only 0.1%, of 34 endings of 9 low-index faces that aren't polar, each in its smallest cell, at chemical potentials midway between those of the film's equilibria with its two neighbouring solids. In rev-vdW-DF2's tests of this slab with Cl, CO and an adatom, a finer k-mesh than the energies' moved an energy of adsorption by up to 0.010 eV (0.7%), a wider cell (where the site was the same) by 0.01 eV (0.8%), and more held layers by 0.04 eV (3.3%), where the percentages are of those energies' mean size. By rev-vdW-DF2's static energies this ending would take up more Si even at the film's Si-poor limit, so a lone fragment here binds to a face that would probably be partly covered. The solid TiSi2 of a cycle's reactions is the usual form, against which this one's static energy is -0.015 eV an atom in rev-vdW-DF2. The film is taken to be this form of the crystal, though it may grow in another, or be amorphous.", "method": "Plane-wave PAW DFT in our DFT code. rev-vdW-DF2 made the structures and vibrations, from starts that learned potentials proposed, and r²SCAN+rVV10, optB88-vdW and RPBE are single points on those structures. optB88-vdW is close kin to rev-vdW-DF2, so their agreement shows little, and RPBE has no dispersion, so it binds large fragments too weakly. A star marks what is adsorbed. Each fragment is alone in its cell on a clean face, where a film that grows is crowded and rough. Energies are electronic, with no zero-point energy unless they say so. The slab is Ti30Si60, with its lowest 50 atoms held, in a cell of 1.36 nm² by 25 Å, with a dipole correction. Its k-mesh is 2×2 shifted for structures and 3×3 for energies, which are extrapolated from a Gaussian smearing of 0.2 eV. Each energy had a search for lower electronic states. rev-vdW-DF2's also tested for a magnet, and the other methods have spin only where it found one. Wavenumbers are with the slab held still, so by the reduced mass the stretch of a bond to one of its atoms is too low, by up to about half where that atom is much the lighter. Reactants and products are each at their lowest found, and apart, from runs that aren't among those timed here. Free molecules and solids were relaxed in rev-vdW-DF2 too, in cells and meshes of their own, and each method has one cutoff for them and the slab. Atoms count as bonded within 1.22 times the sum of their covalent radii plus 0.1 Å, and hollows of different stacking aren't told apart.", "search": "The learned potential PET-MAD began 18 scans and 40 guesses with the bonds half made, and refined the lowest, which it also tried at 24 other places. Another learned potential climbed from 32 copies of the lowest tops. DFT tried 2 of the lowest paths, and a lower one may exist. Moves between sites and conformers are taken to be faster than the step. One calculator jumped between all these structures, which is the likely cause of any warning on its trajectory's energy.", "known_errors": ["Against 15 barriers of small molecules on Ru, Rh, Ir and NiAl, derived from measurements (three are those of functionals that match molecular beams, one of them RPBE), the mean absolute error was 0.41 eV (46% of the mean size) in rev-vdW-DF2, 0.50 (55%) in r²SCAN+rVV10, 0.35 (39%) in optB88-vdW and 0.16 (18%) in RPBE. On average rev-vdW-DF2 put the 7 from the gas 0.56 eV (77%) too low, the 5 splittings on the surface 0.29 eV (31%) too low and the 3 recombinations 0.28 eV (22%) too high. In rev-vdW-DF2, 29 differences between them of over 0.2 eV (0.87 on average) were 58% off, and 86% had the right sign. So rev-vdW-DF2 missed our pass mark (0.2 eV and 25%, with differences under 50% off and 85% right in sign). RPBE met it. Trends between faces are barely tested. No measured case had a halogen, a precursor or a large ligand, or was on Mo or a silicide.", "A random 162 steps were searched again on PET-MAD alone, about three times as hard and from another seed. In rev-vdW-DF2 its top was over 0.1 eV lower (about 14% of a typical barrier) in 24, and that much higher in 11. Only 10 of the lower ones were converged saddles that lead to the products, and those were at most 0.5 eV lower.", "As a test of the program alone, VASP made r²SCAN+rVV10 single points on the same structures for 1099 steps of smaller fragments without spin. Its barriers differed from our DFT code's by a mean 0.004 eV (0.6% of their mean size), and by at most 0.03."], "outcome": "The top is a saddle that was converged on DFT's forces, with a negative curvature along its mode. DFT relaxations from its two sides gave the structures before and after it. Those could stop at 0.05 eV/Å, so either may be a shelf and no true minimum.", "top_above_the_reactants_eV": {"rev-vdW-DF2": 0.0, "r²SCAN+rVV10": 0.0, "optB88-vdW": 0.0, "RPBE": 0.01, "range": "0.01 eV, of values near zero (0.00 eV without RPBE)"}, "top_above_the_free_molecule_eV": {"rev-vdW-DF2": -2.36, "r²SCAN+rVV10": -2.58, "optB88-vdW": -2.27, "RPBE": -1.29, "range": "1.29 eV, 61% of their mean size (0.31 eV without RPBE)", "signs": "agree"}, "reaction_energy_eV": {"rev-vdW-DF2": -0.86, "r²SCAN+rVV10": -1.04, "optB88-vdW": -0.79, "RPBE": -0.97, "range": "0.25 eV, 27% of their mean size (0.25 eV without RPBE)", "signs": "agree"}, "rates": {"about": "By transition-state theory, at kT/h over the highest in free energy of the top and the two sides, with no tunnelling, diffusion or count of equivalent paths. Where two fragments meet, a constant is per site, and is to be multiplied by both coverages. The adsorbate's atoms vibrate harmonically on a rigid slab, with imaginary modes and those under 50 cm⁻¹ raised to that, which understates the entropy of what is loosely bound.", "°C": [200, 300, 400], "forward": {"rev-vdW-DF2_zero_point_change_to_the_top_eV": 0.0, "rev-vdW-DF2_prefactor_over_the_top_at_300_°C_per_s": "1.4e+12", "log10_rate_constant_per_s": {"rev-vdW-DF2": [12.2, 12.2, 12.2], "r²SCAN+rVV10": [12.1, 12.2, 12.2], "optB88-vdW": [12.2, 12.2, 12.2], "RPBE": [12.1, 12.1, 12.1], "range": [0.1, 0.1, 0.1], "range_without_RPBE": [0.1, 0.0, 0.0]}}, "backward": {"rev-vdW-DF2_zero_point_change_to_the_top_eV": 0.0, "rev-vdW-DF2_prefactor_over_the_top_at_300_°C_per_s": "2.2e+12", "log10_rate_constant_per_s": {"rev-vdW-DF2": [3.2, 4.8, 6.0], "r²SCAN+rVV10": [1.3, 3.2, 4.6], "optB88-vdW": [4.0, 5.5, 6.5], "RPBE": [2.0, 3.8, 5.1], "range": [2.7, 2.3, 1.9], "range_without_RPBE": [2.7, 2.3, 1.9]}}, "from_the_gas": {"about": "Of an ideal gas that is trapped at every collision, and then either leaves or takes this step, on 15 sites a nm².", "collisions_per_site_and_s_at_10_Pa": [4800.0, 4400.0, 4000.0], "log10_chance_per_collision": {"rev-vdW-DF2": [0.0, 0.0, 0.0], "r²SCAN+rVV10": [0.0, 0.0, 0.0], "optB88-vdW": [0.0, 0.0, 0.0], "RPBE": [0.0, 0.0, 0.0], "range": [0.0, 0.0, 0.0], "range_without_RPBE": [0.0, 0.0, 0.0]}}}, "in_rev-vdW-DF2": {"apart": {"SiI2*": "I to 1 Si and 1 Ti; Si to 1 Si and 1 Ti", "I*": "I to 1 Si and 1 Ti", "SiI*": "Si to 4 Si and 2 Ti"}, "along_the_path": {"before": {"eV_against_the_top_on_the_structures_mesh": 0.0, "parting_Si2–I3_Å": 2.98, "bonded": "Si to 1 Si and 1 Ti; I to 1 Si and 1 Ti"}, "top": {"eV_against_the_top_on_the_structures_mesh": 0.0, "parting_Si2–I3_Å": 3.16, "bonded": "Si to 1 Si and 1 Ti; I to 1 Si and 1 Ti"}, "after": {"eV_against_the_top_on_the_structures_mesh": -0.84, "parting_Si2–I3_Å": 5.36, "bonded": "Si to 4 Si and 2 Ti; I to 1 Si and 1 Ti"}}, "at_the_top": {"bonds_to_the_slab_Å": {"Si2–Si(s)": [2.34], "Si2–Ti(s)": [2.48], "I3–Si(s)": [2.62], "I3–Ti(s)": [2.97]}, "own_bonds_Å": {"I1–Si2": 2.46}, "bader_charge_e": -0.45, "bader_charges_e": {"I1": -0.44, "Si2": 0.37, "I3": -0.38}, "work_function_eV": {"clean": 4.95, "with_it": 4.7}, "d_band_centre_of_the_bonded_atoms_when_clean_eV": 1.01, "largest_move_of_a_slab_atom_Å": 0.33, "wavenumbers_cm-1": "11 22 26 63 73 103 124 247 411", "structure_Å": "I1 0.00 0.00 3.49; Si2 0.74 -0.30 1.16; I3 2.88 -2.57 1.64; Ti(s) 1.33 0.61 -1.07; Si(s) -0.60 -1.59 -0.26; Ti(s) 3.94 -1.74 -1.01; Si(s) 2.14 -3.84 -0.51"}}, "notes": ["No barrier was sought between the gas and its adsorbed state."], "doubts": ["Some of these results are doubtful; see the notes after them."], "notes_on_the_results": {"doubts": ["On a rigid slab the saddle has no imaginary mode, so its lowest one is left out of the rates."]}, "run_times": ["a search for a fragment's poses with the learned potential PET-MAD (93 atoms): 362 s on 16 vCPUs (AMD EPYC).", "a search for a step's saddles with the learned potential PET-MAD (93 atoms): 738 s on 16 vCPUs (AMD EPYC).", "rev-vdW-DF2 search for a saddle and its ends in our DFT code, with the learned potential PET-MAD choosing the steps, 2 runs (93 atoms): 120 to 1,021 s each on 16 vCPUs (AMD EPYC, Intel Xeon).", "rev-vdW-DF2 relaxation of a slab in our DFT code (90 atoms): 52 s on 16 vCPUs (Intel Xeon).", "rev-vdW-DF2 single point on a slab in our DFT code, with a search for lower electronic states, 3 runs (90 to 93 atoms): 31 to 283 s each on 16 vCPUs (AMD EPYC, Intel Xeon).", "r²SCAN+rVV10 single point on a slab in our DFT code, with a search for lower electronic states, 2 runs (90 to 93 atoms): 119 to 241 s each on 16 vCPUs (AMD EPYC, Intel Xeon).", "optB88-vdW single point on a slab in our DFT code, with a search for lower electronic states, 2 runs (90 to 93 atoms): 33 to 54 s each on 16 vCPUs (AMD EPYC).", "RPBE single point on a slab in our DFT code, with a search for lower electronic states, 2 runs (90 to 93 atoms): 44 to 70 s each on 16 vCPUs (AMD EPYC, Intel Xeon).", "searches for saddles and their ends with a learned potential, and not DFT (93 atoms): 8 s on one shared H100.", "rev-vdW-DF2 force constants of an adsorbate by finite differences in our DFT code (93 atoms): 243 s on 16 vCPUs (AMD EPYC)."]}